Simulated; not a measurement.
{"formula": "TiPd2Ag", "space_group": "P4/mmm", "property": "relaxed structure and formation energy", "method": {"name": "r²SCAN", "program": "dft", "known_error": "On alloys and other crystals with few anions or none in our tests, it missed measured formation enthalpies by 0.05 eV per atom and volumes by 1.5% on average. Its competing phases and elements may have used any of our builds. Put on one zero, their energies agreed within 0.13 meV per atom in nine of ten, but about one magnetic run in fifty ended in another state."}, "notes": ["The hull is built from a list of measured and predicted phases of these elements, in the same method. Most of those were relaxed by a learned potential and then loosely by DFT, which in a few left the potential's cell as it was.", "In our tests the cohesive energies of 22 transition metals missed by 0.4 eV per atom on average, and a compound carries its elements' errors in proportion.", "The states at the Fermi level are averaged over about 0.1 eV.", "The formation energy is relative to ω-Ti (lower in r²SCAN than its usual form), fcc Pd (ferromagnetic in r²SCAN, unlike the real metal; the moments lower that metal by about 10 meV per Pd atom) and fcc Ag.", "Our list of phases has no other structure of this formula, so none was compared."], "values": {"formation_energy_eV_per_atom": -0.426, "energy_above_hull_meV_per_atom": 61, "cohesive_energy_eV_per_atom": 4.36, "band_gap_eV": 0.0, "states_at_fermi_level_per_eV_per_atom": 0.57, "unenhanced_sommerfeld_coefficient_mJ_per_K2_per_mol_of_atoms": 1.34, "density_g_per_cm3": 9.75, "volume_Å3_per_atom": 15.69, "magnetic_order": "none", "dimensions_of_bonding": 3, "is_polar": false, "nearest_neighbours_Å": {"Ti–Pd": 2.7, "Pd–Ag": 2.78}, "neighbours": {"Ti": "8 Pd at 2.70 Å, 2 Ag at 2.90 Å and 4 Ti at 3.29 Å", "Pd": "4 Ti at 2.70 Å, 2 Pd at 2.75 and 3.04 Å and 4 Ag at 2.78 Å", "Ag": "8 Pd at 2.78 Å, 2 Ti at 2.90 Å and 4 Ag at 3.29 Å"}, "lowest_mixture_of_other_formulas": [{"formula": "TiPd2", "space_group": "Immm", "share_of_atoms": 0.75, "formation_energy_eV_per_atom": -0.649, "structure_is_from": "the Materials Project"}, {"formula": "Ag", "share_of_atoms": 0.25}], "energy_above_that_mixture_meV_per_atom": 61}, "structure": {"cell": {"a": 3.291, "c": 5.793}, "sites": [["Ti", "1a", 0, 0, 0], ["Pd", "2h", 0.5, 0.5, 0.2373], ["Ag", "1b", 0, 0, 0.5]], "relaxed_in": "r²SCAN", "before_relaxation": {"source": "a calculated one from the Alexandria database", "space_group": "P4/mmm", "cell": {"a": 3.165, "c": 6.505}, "sites": [["Ti", "1a", 0, 0, 0], ["Pd", "2h", 0.5, 0.5, 0.2266], ["Ag", "1b", 0, 0, 0.5]]}}, "notes_on_the_results": {"notes": ["DFT reaches this structure both by itself and after a learned potential has taken the relaxation's first steps. No distortion of lower symmetry was looked for, except any that an order of spins or orbitals brings, so the crystal may be unstable against one.", "No lower state came from starting with parallel or opposed spins."]}, "run_times": {"relaxation_and_ground_state": ["The learned potential PET-MAD, first guess at the structure, which DFT may not use (4 atoms): 12 s on 4 vCPUs (AMD EPYC).", "r²SCAN single point, 11 runs: from 4 s (4 atoms, 486 k-points, spin-polarised, light settings) to 14 s (8 atoms, 256 k-points, spin-polarised, light settings) on 4 vCPUs (AMD EPYC), summing to 90 s.", "r²SCAN relaxation, 4 runs (4 atoms): from 7 s (216 k-points, 4 steps) to 19 s (576 k-points, 10 steps) on 4 vCPUs (AMD EPYC), summing to 47 s.", "r²SCAN relaxation (4 atoms, 3,136 k-points, 6 steps): 12 s on 16 vCPUs (AMD EPYC).", "r²SCAN single point with band energies (4 atoms, 720 k-points, bands at 292 k-points): 11 s on 4 vCPUs (AMD EPYC).", "Together these used 14 vCPU-minutes."]}}